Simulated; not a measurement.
{"formula": "Cu11V6O26", "space_group": "P-1", "property": "magnetic ground state among collinear orders", "method": {"name": "r²SCAN", "program": "dft", "known_error": "On insulators without a U in our tests, it told rightly whether a magnet has a net moment or is an antiferromagnet in 124 of 135, missed measured ordered moments by 0.4 μB on average, and gave an order to 9 of 22 that really have none."}, "notes": ["The moments are spins alone, and a site's is that within a sphere whose radius is about 0.4 of its atom's shortest bond.", "A label such as Cu1 counts that element's sites, in the structure's order."], "caution": "Some of these results are doubtful; see the notes after them.", "structure": {"cell": {"a": 8.044, "b": 8.132, "c": 8.206, "alpha": 106.15, "beta": 107.28, "gamma": 91.01}, "sites": [["Cu", "1a", 0, 0, 0], ["Cu", "2i", 0.1327, 0.7888, 0.2569], ["Cu", "2i", 0.1366, 0.3757, 0.1444], ["Cu", "2i", 0.279, 0.5796, 0.5094], ["Cu", "2i", 0.2796, 0.1625, 0.8571], ["Cu", "2i", 0.4962, 0.2951, 0.6623], ["V", "2i", 0.0775, 0.1908, 0.4385], ["V", "2i", 0.2671, 0.5882, 0.9362], ["V", "2i", 0.4328, 0.0946, 0.2456], ["O", "2i", 0.0249, 1.0039, 0.2494], ["O", "2i", 0.0901, 0.7869, 0.4778], ["O", "2i", 0.1109, 0.3685, 0.3704], ["O", "2i", 0.1142, 0.7271, 0.9933], ["O", "2i", 0.1809, 0.3799, 0.9272], ["O", "2i", 0.2405, 0.1223, 0.0731], ["O", "2i", 0.2603, 0.1851, 0.6112], ["O", "2i", 0.2685, 0.5963, 0.2789], ["O", "2i", 0.284, 0.5727, 0.7359], ["O", "2i", 0.3754, 0.946, 0.3247], ["O", "2i", 0.3924, 0.9595, 0.8196], ["O", "2i", 0.4683, 0.6657, 0.0886], ["O", "2i", 0.4901, 0.2898, 0.4233]], "relaxed_in": "r²SCAN", "starting_structure": "a measured one from the Crystallography Open Database"}, "values": {"magnetic_order": "antiferromagnetic", "kind_of_order_is_decided_in_this_method": true, "net_moment_μB_per_formula_unit": 0.0, "site_moments_μB": {"Cu1": [0.64, -0.64], "Cu2": [0.64, -0.64], "Cu3": [0.61, -0.61], "Cu4": [0.64, -0.64], "Cu5": [0.66, -0.66], "Cu6": [0.61, -0.61], "O1": [0.09, -0.09], "O2": [0.04, -0.04], "O3": [0.07, -0.07], "O4": [0.03, -0.03], "O5": [0.13, -0.13], "O7": [0.08, -0.08], "O8": [0.22, -0.22], "O11": [0.07, -0.07], "O12": [0.05, -0.05]}, "list_of_orders": [{"order": "the ground state's order (spins opposed in none of the Cu3–Cu4 pairs at 2.87 Å, all of the Cu4–Cu6 pairs at 2.90 Å, all of the Cu2–Cu6 pairs at 2.97 Å, none of the Cu1–Cu2 pairs at 3.04 Å, none of the Cu5–Cu6 pairs at 3.06 Å and all of the Cu3–Cu6 pairs at 3.59 Å)", "energy_meV_per_magnetic_atom": -16.4}, {"order": "spins opposed in none of the Cu3–Cu4 pairs at 2.87 Å, all of the Cu4–Cu6 pairs at 2.90 Å, none of the Cu2–Cu6 pairs at 2.97 Å, all of the Cu1–Cu2 pairs at 3.04 Å, none of the Cu5–Cu6 pairs at 3.06 Å and all of the Cu3–Cu6 pairs at 3.59 Å", "energy_meV_per_magnetic_atom": -15.9}, {"order": "spins opposed in none of the Cu3–Cu4 pairs at 2.87 Å, all of the Cu4–Cu6 pairs at 2.90 Å, none of the Cu2–Cu6 pairs at 2.97 Å, none of the Cu1–Cu2 pairs at 3.04 Å, none of the Cu5–Cu6 pairs at 3.06 Å and all of the Cu3–Cu6 pairs at 3.59 Å", "energy_meV_per_magnetic_atom": -15.8}, {"order": "spins opposed in all of the Cu3–Cu4 pairs at 2.87 Å, none of the Cu4–Cu6 pairs at 2.90 Å, none of the Cu2–Cu6 pairs at 2.97 Å, none of the Cu1–Cu2 pairs at 3.04 Å, all of the Cu5–Cu6 pairs at 3.06 Å and all of the Cu3–Cu6 pairs at 3.59 Å", "energy_meV_per_magnetic_atom": -13.7}, {"order": "parallel spins", "energy_meV_per_magnetic_atom": 0}]}, "ground_state": {"method": "r²SCAN", "program": "dft", "energy_above_hull_meV_per_atom": 10}, "notes_on_the_results": {"notes": ["By their coarse meshes of k-points, the list's energies can be several meV off.", "Spins are parallel out to 2.86 Å, and opposed in all of the Cu4–Cu6 pairs at 2.92 Å and in all of the Cu2–Cu6 pairs at 2.99 Å.", "This is the lowest state found from 61 collinear starts. The list's distances and energies, per Cu, are from rougher runs with fewer k-points, on the structure relaxed from parallel spins. With the two compared states relaxed and with the full k-points, this state lies 18.9 meV per Cu below parallel spins. In rougher runs, whose k-points may differ, another magnetic order has nearly the lowest one's energy, and a gap in r²SCAN that is about 0.3 eV narrower. The list leaves out further states, from −15.3 up.", "Without a U, the gap in r²SCAN of a compound with moments on an open d shell can be several times too narrow."]}}